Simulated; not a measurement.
{"formula": "Mg2Cd2TeSe3", "space_group": "C2", "property": "point defect", "of": {"defect": "Mg vacancy"}, "method": {"name": "DD-RSH-CAM supercell at one k-point, with the atoms held where r²SCAN+rVV10 left them after a search in PBEsol, and corrected for its size", "program": "VASP 6.6.1, with our DFT code for the band gap and the permittivities, and pydefect 0.10.1 for the correction", "known_error": "This sort of defect wasn't checked systematically, but donors' levels deeper than 0.1 eV were 0.4 eV from measured ones on average, and anion vacancies' 0.2 eV."}, "notes": ["Charges from +4 to −2 were calculated, in a supercell of 48 atoms whose images lie 11.5 Å apart. There, at one mean-value k-point, away from Γ, VASP relaxed 50 defect structures with PBEsol, and then, with r²SCAN+rVV10, the best at each charge that the defect held. A relaxation stops, often at its first step in the second functional, once it is predicted to gain under 4 meV more in the first or 8 meV in the second, and that gain is counted. One that runs out of steps may have up to 50 meV left. The size correction (after Kumagai and Oba) uses a static permittivity of 8.2 to 8.3 by axis.", "VASP then ran DD-RSH-CAM on seven of the defect's structures and on the perfect cell, with the atoms held. Those are the states that were stable in r²SCAN or might become so, and the hybrid hasn't tested any other charge. The valence-band top is the perfect cell's highest level, moved by r²SCAN's step from its k-point to the true top, and the gap of 3.0 eV is DD-RSH-CAM's by our DFT code. These values leave out spin–orbit coupling, which narrows the ground state's gap by 0.15 eV. DD-RSH-CAM's share of exact exchange falls from 100% at short range to 18% at long range, which is the inverse of the crystal's electronic permittivity, and is half way between at 0.4 Å.", "The remaining notes are on the crystal's structure and ground state.", "The gap in r²SCAN+rVV10 is typically 20 to 30% too narrow, by our tests.", "With spin–orbit coupling a gap in r²SCAN+rVV10 is usually too narrow, so it needn't be nearer the real one than the gap without."], "caution": "Some of these results are doubtful; see the notes after them.", "values": {"host_band_gap_eV": 3.01, "stable_charges": [3, 2, 0, -1, -2], "further_charges_may_be_stable": true, "transition_levels": [{"charges": "+3/+2", "above_valence_band_eV": 0.21, "below_conduction_band_eV": 2.8}, {"charges": "+2/0", "above_valence_band_eV": 1.08, "below_conduction_band_eV": 1.93}, {"charges": "0/-1", "above_valence_band_eV": 1.44, "below_conduction_band_eV": 1.58}, {"charges": "-1/-2", "above_valence_band_eV": 1.54, "below_conduction_band_eV": 1.47}]}, "structure": {"cell": {"a": 13.672, "b": 6.128, "c": 6.129, "beta": 116.44}, "sites": [["Mg", "4c", 0.132, 0, 0.3975], ["Cd", "4c", 0.128, 0.4753, 0.8691], ["Te", "2a", 0, 0.7496, 0], ["Se", "2b", 0, 0.2245, 0.5], ["Se", "4c", 0.25, 0.2359, 0.2595]], "relaxed_in": "r²SCAN+rVV10", "starting_structure": "a calculated one from the Open Quantum Materials Database"}, "ground_state": {"method": "r²SCAN+rVV10", "program": "our DFT code", "energy_above_hull_meV_per_atom": 49, "magnetic_order": "none"}, "notes_on_the_results": {"notes": ["As the Fermi level rises through the gap, the defect's charge goes from +3 to +2, then 0, then −1, then −2. (+3/+2) lies 0.21 eV above the valence-band top and 2.80 eV below the conduction-band bottom. (+2/0) lies 1.08 eV above the valence-band top and 1.93 eV below the conduction-band bottom. It takes more than one electron at once, and there the charge +1 lies at most 1.08 eV higher (which is what a free hole adds to the charge of 0), so the size of any negative U isn't known. (0/−1) lies 1.44 eV above the valence-band top and 1.58 eV below the conduction-band bottom. (−1/−2) lies 1.54 eV above the valence-band top and 1.47 eV below the conduction-band bottom.", "Counting from the valence-band top, the study from r²SCAN+rVV10's energies, in HSE06's gap of 2.4 eV, has (+2/−1) unsettled at 0.62 eV; (−1/−2) at 1.44 eV. That puts (−1/−2) 0.95 eV below HSE06's conduction-band bottom. That study's energy at a charge of −1 isn't plain r²SCAN's, whose self-interaction tends to spread a carrier. The trapped hole's energy is taken from its orbital, as calculated in the same structure without that carrier.", "At a charge of −2, its 3 nearest Se (at first 2.57 Å away) move about 0.15 Å inwards, and its nearest Te (at first 2.76 Å away) moves about 0.3 Å inwards. At a charge of −1, with one unpaired electron and 77% of the atoms' spin on one Te, its 3 nearest Se (at first 2.57 Å away) move about 0.2 Å inwards, and its nearest Te (at first 2.76 Å away) moves by under 0.05 Å on average. At a charge of 0, its 3 nearest Se (at first 2.57 Å away) move by 0.1 to 0.4 Å inwards, and its nearest Te (at first 2.76 Å away) moves about 0.7 Å inwards, and one Se and one Te have formed a bond of 2.63 Å. At a charge of +2, one Te atom nearby moves 3.2 Å, into the empty site, and then has 3 Se at 2.77 Å. At a charge of +3, with one unpaired electron and 91% of the atoms' spin on one Te and three Se, one Te atom nearby moves 2.7 Å, into the empty site, and then has 3 Se at 2.69 Å.", "At a charge of +4, DD-RSH-CAM leaves a force of 1.0 eV/Å, net of any in the perfect cell, on an atom of a localised state that misses being stable by 0.06 eV, so that state might gain up to some tenths of an eV by relaxing. With self-interaction taken out, the study in r²SCAN traps a hole 1.44 eV from the valence-band top, at a charge of −1. Methods can differ by half an eV or more on such a carrier, even on one structure.", "At a charge of 0 or above, the vacancy's holes can bond the anions around it in many ways. So further starting structures brought those anions together, or moved one towards the empty site. The most promising new structures, if any, were also relaxed in r²SCAN+rVV10, and count where it finds them clearly lower. A still lower one isn't ruled out. That near the valence-band top, and at so high a charge, (+3/+2) may not lie in the gap at all, given the error of the correction for the cell's size.", "At a charge of +2 and +3 it has in effect become Te on Mg's site beside a vacancy of Te. No barrier to that change was calculated, so a plain vacancy may persist, with other levels. Only the nearest neighbours are listed, so longer bonds may be left out.", "The charge −1 is stable by only 0.05 eV, which is within this method's error, so it may not be stable at all."]}, "run_times": {"this_property": ["Our DFT code, r²SCAN DFPT permittivity and Born charges with their ground state (8 atoms, 72 k-points, 7×7×7 k-mesh for the density and further k-points of its own for the field's response): 96 s on 16 vCPUs (Intel Xeon).", "Our DFT code, RPA@r²SCAN dielectric matrix at one q-point with its ground state (8 atoms, 4 k-points, 959 empty bands, 150 eV screening cutoff): 26 s on 16 vCPUs (AMD EPYC).", "Our DFT code, DD-RSH-CAM single point (8 atoms, 48 k-points): 77 s on 16 vCPUs (Intel Xeon 6975P-C).", "Our DFT code, r²SCAN single point, 2 runs (8 atoms): 8 s (36 k-points) and 30 s (200 k-points) on 4 vCPUs.", "Our DFT code, r²SCAN single point with band energies (8 atoms, 36 k-points, bands at 106 k-points): 9 s on 16 vCPUs (AMD EPYC).", "Our DFT code, r²SCAN single point with band energies, 2 runs (8 atoms): 8 s (75 k-points, bands at 4 k-points) and 13 s (36 k-points, bands at 5 k-points) on 4 vCPUs.", "Our DFT code, HSE06 single point (8 atoms, 48 k-points): 44 s on 16 vCPUs (AMD EPYC).", "Our DFT code, r²SCAN DFPT Γ-point phonons, permittivity and Born charges with their ground state (8 atoms, 72 k-points, 7×7×7 k-mesh for the density and further k-points of its own for the field's response): 2.6 min on 16 vCPUs (AMD EPYC).", "pydefect, finite-size charge corrections, 55 runs: 2 to 4 s each on 4 vCPUs (AMD EPYC), summing to 2.7 min.", "Its runs, timed or not, include those on the perfect crystal, and the semilocal search for the defect's structures."]}}